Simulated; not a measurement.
{"formula": "FeF2", "space_group": "Pbcn", "property": "band gap and magnetic moments under pressure", "method": {"name": "r²SCAN+U (U = 2.5 eV on Fe), from cells of slightly less and more volume with the shape and atoms relaxed, at 0 K", "program": "dft", "known_error": "In our tests of r²SCAN on nine mostly stiff crystals without moments, the gap's dE/d ln V was on average 1.0 eV from the measured one and its dE/dP 7 meV per GPa, though a soft crystal's error per GPa can be many times that, and those tests say nothing of a magnet's slopes."}, "notes": ["The remaining notes are on the crystal's structure and ground state.", "In our tests on five chlorides and bromides, the gap in r²SCAN with a U was up to 1.5 eV too narrow. We have tested no fluoride, whose gap may be several eV too narrow.", "r²SCAN+U can choose the wrong magnetic order, or give one to a crystal that really has none."], "caution": "Some of these results are doubtful; see the notes after them.", "structure": {"cell": {"a": 4.819, "b": 5.621, "c": 5.411}, "sites": [["Fe", "4c", 0, 0.1556, 0.25], ["F", "8d", 0.2281, 0.1189, 0.5836]], "relaxed_in": "r²SCAN+U (U = 2.5 eV on Fe)", "starting_structure": "a calculated one from the Alexandria database"}, "values": {"gap_slope_with_pressure_meV_per_GPa": 7.9, "gap_slope_with_log_volume_eV": -0.79, "least_direct_gap_slope_with_log_volume_eV": -0.79, "log_moment_slope_with_log_volume": 0.05, "hydrostatic_bulk_modulus_GPa": 100}, "measured": ["Measured on FeF2 (P42/mnm): bulk modulus 100 GPa.", "Measured on FeF2 (rutile, P42/mnm): bulk modulus 99.6 GPa (isothermal, converted from adiabatic, ultrasonic).", "Measured on FeF2 (rutile, P42/mnm): bulk modulus 100 GPa (single crystal, 298 K, isothermal, K' fixed at 4.65, X-ray diffraction compression)."], "ground_state": {"method": "r²SCAN+U", "program": "dft", "energy_above_hull_meV_per_atom": 24, "band_gap_eV": 2.78, "magnetic_order": "antiferromagnetic"}, "notes_on_the_results": {"notes": ["With 2% less and more volume (steps of 0.02 in ln V), and the shape and atoms relaxed, in the same magnetic order, the pressure changes by +2.08 and −1.94 GPa, which is a bulk modulus of 100 GPa. Each 1% of volume changes a by 0.45%, b by 0.31% and c by 0.23%.", "The r²SCAN+U gap changes by +16 meV when squeezed and by −16 meV when stretched, so dE/d ln V is −0.79 eV and dE/dP is 7.9 meV per GPa.", "The gap stays direct, so the least direct gap has nearly the same slope.", "The integral of the spin density's size, which is 1.29 μB per atom, changes by −0.10% when squeezed and by +0.10% when stretched, so d ln m/d ln V is 0.05.", "A small strain leads to a lower energy, so the structure may be unstable, and these results are for it with its symmetry kept.", "A slope of under 1 eV in the volume is within the method's error, so even its sign is unsure.", "The remaining notes are on the crystal's structure and ground state.", "The crystal lies 24 meV per atom above another structure of this formula, a measured one (COD 9007536) in space group P4_2/mnm."]}, "run_times": {"this_property": ["r²SCAN+U relaxation in a fixed cell, 6 runs (12 atoms, 250 k-points, spin-polarised): from 13 s (2 steps) to 42 s (4 steps) on 16 vCPUs, summing to 2.6 min.", "r²SCAN+U single point with band energies, 3 runs (12 atoms, 250 k-points, spin-polarised): from 9 s (bands at 46 k-points) to 32 s (bands at 47 k-points) on 16 vCPUs, summing to 61 s.", "Together these used 57 vCPU-minutes."]}}